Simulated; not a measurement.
{"formula": "Mg3As2", "space_group": "Ia-3", "property": "electronic permittivity and Born charges", "method": {"name": "HSE06 perturbation theory, with the ions held, on the structure from r²SCAN", "program": "dft", "known_error": "In our tests of HSE06 on 19 crystals without moments, the electronic permittivity was typically 2% from the measured one, and at worst 35% too low."}, "notes": ["The indices and the reflectance, at normal incidence, hold well below the gap and above the vibrations, and the polarisability is by Clausius and Mossotti's relation.", "Tensors have x along a and y in the plane of a and b, and a Born tensor is that of the atom at its site's listed position, with a row for each direction of the field. An element's sites are numbered in the structure's order.", "The structure's stability wasn't tested in HSE06.", "The remaining notes are on the crystal's structure and ground state.", "The gap in r²SCAN is typically 20 to 30% too narrow, by our tests."], "values": {"electronic_permittivity": 7.2, "refractive_index": 2.68, "principal_refractive_indices": [2.683, 2.683, 2.683], "birefringence": 0.0, "reflectance_below_the_gap": 0.209, "electronic_polarisability_Å3_per_formula_unit": 19.0, "electronic_permittivity_tensor": [[7.2, 0, 0], [0, 7.2, 0], [0, 0, 7.2]], "born_charges_e": [{"site": "Mg", "mean": 1.89, "tensor": [[1.75, 0.06, -0.15], [-0.18, 1.76, 0.24], [-0.14, 0.23, 2.16]]}, {"site": "As1", "mean": -2.92, "tensor": [[-2.92, 0.51, 0.27], [0.27, -2.92, 0.51], [0.51, 0.27, -2.92]]}, {"site": "As2", "mean": -2.81, "tensor": [[-2.69, 0, 0], [0, -2.77, -0.31], [0, -0.47, -2.98]]}]}, "structure": {"cell": {"a": 12.362}, "sites": [["Mg", "48e", 0.105, 0.1357, 0.6295], ["As", "8a", 0, 0, 0], ["As", "24d", 0.2722, 0, 0.25]], "relaxed_in": "r²SCAN", "starting_structure": "a calculated one from the Materials Project"}, "ground_state": {"method": "r²SCAN", "program": "dft", "energy_above_hull_meV_per_atom": 0, "magnetic_order": "none"}, "run_times": {"this_property": ["HSE06 single point (40 atoms, 2×2×2 k-mesh): 34 s on 16 vCPUs (AMD EPYC).", "HSE06 DFPT permittivity and Born charges with their ground state (40 atoms, 2×2×2 k-mesh, further k-points of its own for the field's response): 6.2 min on 32 vCPUs (AMD EPYC).", "Together these used 3.4 vCPU-hours."]}}